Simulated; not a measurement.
{"formula": "Ga2Se3", "space_group": "Imm2", "property": "band gap", "method": {"name": "HSE06, without phonons or spin–orbit coupling, but for the values that name the coupling", "program": "dft", "known_error": "In our tests on 150 semiconductors to which it gave 1 to 4 eV, HSE06 missed the measured gap by 0.3 eV on average, and was up to about 1 eV too narrow in ionic ones."}, "notes": ["Coordinates of k are in the reciprocal axes of the conventional cell."], "caution": "The crystal's structure or ground state is in some doubt; see the notes after the results.", "structure": {"cell": {"a": 3.834, "b": 11.57, "c": 5.556}, "sites": [["Ga", "4d", 0, 0.1599, 0], ["Se", "2a", 0, 0, 0.2563], ["Se", "4d", 0, 0.3412, 0.2237]], "relaxed_in": "r²SCAN+rVV10", "starting_structure": "a calculated one from the Materials Project"}, "values": {"band_gap_eV": 1.6, "gap_type": "indirect", "valence_top_at": "zone-boundary point k = (0, 1, 0)", "conduction_bottom_at": "Γ", "least_direct_gap_eV": 1.72, "least_direct_gap_at": "Γ", "band_gap_with_spin_orbit_eV": 1.6}, "measured": ["Measured on Ga2Se3 (phase not stated): band gap 1.9 eV.", "Measured on Ga2Se3 (β, Cc): band gap 2.04 eV (77 K, indirect, electroabsorption).", "Measured on Ga2Se3 (α, sphalerite, F-43m): smallest direct gap 2.1 eV."], "ground_state": {"method": "r²SCAN+rVV10", "program": "dft", "energy_above_hull_meV_per_atom": 7, "band_gap_eV": 1.07, "magnetic_order": "none"}, "notes_on_the_results": {"notes": ["Spin–orbit coupling doesn't change the gap in r²SCAN on this structure, and so is taken not to change HSE06's.", "The remaining notes are on the crystal's structure and ground state.", "The crystal lies 7 meV per atom above another structure of this formula, a measured one (COD 2020137) in space group Cc."]}, "run_times": {"this_property": ["HSE06 single point with band energies (5 atoms, 135 k-points, bands at 5 k-points): 25 s on 16 vCPUs (AMD EPYC).", "r²SCAN single point, 2 runs (5 atoms): 5 s (64 k-points) and 13 s (320 k-points) on 4 vCPUs (AMD EPYC).", "r²SCAN single point with band energies, 2 runs (5 atoms, 64 k-points): 7 s (bands at 8 k-points) and 10 s (bands at 96 k-points) on 4 vCPUs (AMD EPYC).", "r²SCAN+SOC single point with band energies (5 atoms, 64 k-points, with a search for the band edges over many further k-points): 16 s on 16 vCPUs (AMD EPYC).", "Together these used 13 vCPU-minutes.", "Of these, the runs added for a study of the band edges with spin–orbit coupling (methods run: r²SCAN, r²SCAN+SOC) used 6.6 vCPU-minutes.", "A calculation may also rest on runs that weren't added for it."]}}